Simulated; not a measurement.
{"formula": "LiCuPtO4", "space_group": "Imma", "property": "relaxed structure and formation energy", "method": {"name": "r²SCAN+U (U = 3 eV on Cu)", "program": "our DFT code", "known_error": "On oxides, oxysalts and halides of mono- and divalent Cu in our tests, each left out of the fit of its elements' energies, it missed measured formation enthalpies by 0.02 eV per atom on average. Its competing phases and elements may have used any of our builds. Put on one zero, their energies agreed within 0.13 meV per atom in nine of ten, but about one magnetic run in fifty ended in another state."}, "notes": ["A learned potential took the relaxation's first steps, and DFT finished it. No distortion of lower symmetry was looked for, except any that an order of spins or orbitals brings, so the crystal may be unstable against one.", "The values with spin–orbit coupling rest on a further run, with no atom moved and the spins started along c. All the others leave it out. In our tests on six compounds, our DFT code and VASP differed by 0.01 eV per atom on average in the coupling's effect on the formation energy.", "The hull is built from a list of measured and predicted phases of these elements, in the same method. Most of those were relaxed by a learned potential and then loosely by DFT, which in a few left the potential's cell as it was.", "The energies of the metals with a U, and of O₂, F₂ and Cl₂, each have a shift that is fitted to measured formation enthalpies.", "The states at the Fermi level are averaged over about 0.1 eV.", "A label such as O1 counts that element's sites, in the structure's order.", "The formation energy is relative to bcc Li, Cu's fitted energy, fcc Pt and O₂'s fitted energy.", "Our list of phases has no other structure of this formula, so none was compared.", "r²SCAN+U can choose the wrong magnetic order, or give one to a crystal that really has none."], "caution": "Some of these results are doubtful; see the notes after them.", "structure": {"cell": {"a": 5.625, "b": 6.068, "c": 9.005}, "sites": [["Li", "4e", 0, 0.25, 0.6565], ["Cu", "4c", 0.25, 0.25, 0.25], ["Pt", "4a", 0, 0, 0], ["O", "8h", 0, 0.0384, 0.2201], ["O", "8i", 0.2264, 0.25, 0.9788]], "relaxed_in": "r²SCAN+U (U = 3 eV on Cu)", "before_relaxation": {"source": "a calculated one from the Alexandria database", "space_group": "Imma", "cell": {"a": 5.693, "b": 6.179, "c": 9.087}, "sites": [["Li", "4e", 0, 0.25, 0.6559], ["Cu", "4c", 0.25, 0.25, 0.25], ["Pt", "4a", 0, 0, 0], ["O", "8h", 0, 0.0441, 0.2202], ["O", "8i", 0.2273, 0.25, 0.9777]]}}, "values": {"formation_energy_eV_per_atom": -1.06, "energy_above_hull_meV_per_atom": 11, "band_gap_eV": 0.0, "states_at_fermi_level_per_eV_per_atom": 0.38, "unenhanced_sommerfeld_coefficient_mJ_per_K2_per_mol_of_atoms": 0.9, "density_g_per_cm3": 7.12, "volume_Å3_per_atom": 10.98, "magnetic_order": "ferrimagnetic", "kind_of_order_is_decided_in_this_method": true, "net_moment_μB_per_formula_unit": 0.0, "formation_energy_with_spin_orbit_eV_per_atom": -1.077, "band_gap_with_spin_orbit_eV": 0.0, "states_at_fermi_level_with_spin_orbit_per_eV_per_atom": 0.36, "dimensions_of_bonding": 3, "is_polar": false, "nearest_neighbours_Å": {"Cu–O": 1.92, "Li–O": 1.96, "Pt–O": 1.99}, "neighbours": {"Li": "4 O (2 at 1.96 and 2 at 2.07 Å) [LiO₄ tetrahedron, angles 103 to 115°]", "Cu": "6 O (4 at 1.92 and 2 at 2.45 Å) [CuO₆ octahedron, uneven bonds, angles 80 to 100°]", "Pt": "6 O (4 at 1.99 and 2 at 2.00 Å) [PtO₆ octahedron, angles 80 to 100°]", "O1": "2 Cu at 1.92 Å, 1 Pt at 2.00 Å and 1 Li at 2.07 Å", "O2": "1 Li at 1.96 Å, 2 Pt at 1.99 Å and 1 Cu at 2.45 Å"}, "shortest_distances_of_other_pairs_Å": {"Cu–Cu": 2.81, "Pt–Pt": 3.03, "Cu–Pt": 3.06, "Li–Li": 3.28, "Li–Pt": 3.44, "Li–Cu": 3.45}, "lowest_mixture_of_other_formulas": [{"formula": "Li3Pt3O8", "space_group": "R-3m", "share_of_atoms": 0.667, "formation_energy_eV_per_atom": -1.259, "structure_is_from": "Alexandria"}, {"formula": "CuO", "space_group": "C2/c", "share_of_atoms": 0.286, "formation_energy_eV_per_atom": -0.813, "structure_is_from": "the Materials Project"}, {"formula": "O2", "share_of_atoms": 0.048}], "energy_above_that_mixture_meV_per_atom": 11}, "notes_on_the_results": {"notes": ["Through its 4 O, Li shares corners with 6 Cu and 6 Pt. Through its 6 O, Cu shares edges with 2 Cu and 4 Pt, and corners with 6 Li. Through its 6 O, Pt shares edges with 4 Cu and 2 Pt, and corners with 6 Li.", "The relaxed crystal is itself among the listed phases, one from Alexandria.", "Occupations of the d shells' natural orbitals, out of 1 for each spin, with U = 3 eV on Cu: Cu, majority 1.00 × 3, 0.98, 0.89 and minority 1.00 × 3, 0.99, 0.44.", "The electrons with a U may settle in several states, and this is the lowest that a search found in this cell.", "The crystal comes out as a metal with its U, which suits insulators: a U favours moments, and an order of charges or orbitals that would open a gap can be missed."]}, "run_times": {"relaxation_and_ground_state": ["The learned potential PET-MAD, first guess at the structure, which DFT may not use (14 atoms): 8 s on 4 vCPUs (AMD EPYC).", "Our DFT code, r²SCAN+U single point, 8 runs (14 atoms): from 11 s (32 k-points, spin-polarised, light settings) to 32 s (6×6×6 k-mesh, spin-polarised, light settings) on 4 vCPUs (Intel Xeon), summing to 2.9 min.", "Our DFT code, r²SCAN+U single point, 11 runs (spin-polarised): from 9 s (14 atoms, 180 k-points, light settings) to 34 s (28 atoms, 108 k-points, light settings) on 16 vCPUs, summing to 4.5 min.", "Our DFT code, r²SCAN+U search for the lowest filling of the orbitals, 2 runs (14 atoms, 16 k-points, spin-polarised, light settings): 13 s to 2.9 min each on 4 vCPUs (Intel Xeon).", "Our DFT code, r²SCAN+U relaxation, 2 runs (14 atoms, spin-polarised): 28 s (288 k-points, 7 steps) and 53 s (576 k-points, 5 steps) on 16 vCPUs (Intel Xeon).", "Our DFT code, r²SCAN+U single point with band energies, 2 runs (14 atoms, 576 k-points, spin-polarised): 24 s (bands at 27 k-points) and 31 s (bands at 231 k-points) on 16 vCPUs (Intel Xeon).", "Our DFT code, r²SCAN+U single point with density of states (14 atoms, 5×5×5 k-mesh, 10×10×10 k-mesh for the density of states, spin-polarised): 18 s on 16 vCPUs (Intel Xeon).", "Our DFT code, r²SCAN+U+SOC single point with density of states (14 atoms, 5×5×5 k-mesh, 10×10×10 k-mesh for the density of states): 80 s on 16 vCPUs (Intel Xeon).", "Together these used 2.6 vCPU-hours."]}}